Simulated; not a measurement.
{"formula": "Sc2TiCu", "space_group": "P4/mmm", "property": "Bader charges", "method": {"name": "r²SCAN, with Bader's analysis of the density", "program": "our DFT code", "known_error": "In our tests on over 100 crystals, our DFT code's and VASP's mean charges of an element differed by 0.01 e in the median, and by about 0.3 e at most, in perchlorates, where our DFT code's match a calculation with all the electrons."}, "notes": ["A Bader charge is not an oxidation state: in a salt it's usually smaller, and in an alloy it also counts how the atoms share the space.", "Our own script averages the atoms' charges, and gives any maximum of the density on a bond between two like atoms of a non-metal or metalloid to those atoms.", "Electrons between the atoms, as in an electride, count as an atom's unless the density has a maximum there.", "The remaining notes are on the crystal's structure and ground state.", "r²SCAN can give a metal moments that are too large, or that the real one lacks, and can choose the wrong order."], "structure": {"cell": {"a": 3.162, "c": 7.662}, "sites": [["Sc", "2g", 0, 0, 0.2789], ["Ti", "1c", 0.5, 0.5, 0], ["Cu", "1d", 0.5, 0.5, 0.5]], "relaxed_in": "r²SCAN", "starting_structure": "a calculated one from the Alexandria database"}, "values": {"mean_charges_e": {"Sc": 1.23, "Ti": -0.84, "Cu": -1.62}, "mean_basin_volumes_Å3": {"Sc": 13.3, "Ti": 26.4, "Cu": 23.6}}, "ground_state": {"method": "r²SCAN", "program": "our DFT code", "energy_above_hull_meV_per_atom": 98, "magnetic_order": "antiferromagnetic"}, "run_times": {"this_property": ["Our DFT code, r²SCAN single point with Bader charges (8 atoms, 576 k-points, spin-polarised): 70 s on 4 vCPUs (Intel Xeon)."]}}